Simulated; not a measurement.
{"what": "The passage of one S atom through graphene with a divacancy.", "series": ["Non-metal atoms through graphene with a divacancy (the atom changes)", "S atoms through openings in graphene (the opening changes)", "S atoms through sheets with a divacancy (the sheet changes)"], "method": "Plane-wave PAW DFT in VASP 6.6.1, with Gaussian smearing of 0.05 eV, and a correction of the energy for the cell's dipole. Structures, and every value that names no other method, are from r²SCAN+rVV10 on a shifted 2×2 k-mesh, at its own lattice constant. Structures, paths and vibrations are on quicker settings (450 eV, coarser grids and softer datasets), and the values under energies are single points at 500 eV. At each minimum and top the next lower total moment was tried too. So was the next higher, if the free guest and the empty sheet have that much, if moments were opposed, or if the gap for turning a spin was under 1.2 eV. Where a low-lying state had two or more unpaired electrons on separate atoms, one start with those opposed was tried as well. The values of HSE06+D3(BJ), rev-vdW-DF2, RPBE+D3(0) are single points at those structures, from r²SCAN+rVV10's lowest spin state and any of another total within 0.4 eV, and not their own minima or saddles. D3 is added by the library dftd3, with no three-body term. Each value under energies includes the change that r²SCAN+rVV10 gave on a shifted 4×4 k-mesh. The periodic cell is neutral, with one guest, and the sheet free-standing, with no substrate or field. Spin is collinear, with no spin–orbit coupling. Energies are static, with no zero-point or thermal terms, except where they say so.", "search": "The learned potential PET-MAD-S 1.6 proposed the structures: it dropped the atom on up to ten spots of each face (or of one, where they're alike) and put it at 16 random places in the sheet, all within 2.5 Å of the defect's middle, and relaxed 7 ways through, of which 1 had its minima relaxed in DFT. The minima and tops given here were then relaxed in r²SCAN+rVV10, with every atom free and the cell fixed, by our own optimiser. A hop's images were roughly relaxed across it, each with a spring to its proposed place, and its saddle was then converged with no spring. A saddle's order was tested only in the guest's own vibrations. The atom was also dropped into the widest channel in r²SCAN+rVV10 itself, and straight over the potential's best landing if that lay within the sheet and no other drop had reached it. The path is the lowest over all those hops, which may be joined through copies by symmetry. Hops that looked far lower than the highest weren't climbed. No path was tried on which the atom stays behind in place of one of the sheet's, or carries one away, so a lower route may exist.", "lab_check": "This kind missed its only measured barrier: r²SCAN+rVV10 gives 4.2 eV for H through flat graphene, four times the 1.0 eV that one lab infers for it (Sun et al., arXiv:1912.09220), perhaps of another process. H's binding to graphene is within 3% of a value inferred from its lifetime on graphite, and Si's bond in graphene's vacancy within 4% of its imaged length. Six of seven observed sites or moments are right. The exception is H on h-BN, which is seen on B in a thin film, and here rests unbonded. Nothing is checked for the chalcogenides, or for a barrier at a defect.", "known_errors": "The search can miss a lower path or minimum. Two random cases that were searched again, harder and from another seed, gave the same within 1 meV, which is too few to say how often. The cell's size is still untested for atoms. The other functionals are at the main one's lattice constant, so part of their spread is strain. In graphene and h-BN, RPBE gains about 0.8 eV for each Å by which the sheet's bonds lengthen in all, which can be most of a low barrier, and rev-vdW-DF2 a third of that. ", "definitions": "A minimum counts if the guest has pulled none of the sheet's atoms from its place and lies within 3.3 Å of the defect's axis, or else only where no other was found. A landing is the lowest such one that an atom dropped from that side relaxed into, which can lie within the sheet, or any lower one on the paths at over 0.5 Å from the middle on that side, if the way from there has the same top. A barrier is the path's top over that landing, so it leaves out the energy to get away again afterwards. The binding energy is the free atom's and the empty sheet's, less that of the deepest minimum that counts, which needn't lie on the path. A height is over the sheet's middle plane, as that lies about the atom. ", "empty_sheet": {"cell": "C70", "lattice_constant_A": 2.456, "faces_are_alike": true, "widest_straight_channel_radius_to_the_nuclei_A": 1.77, "buckling_A": 0.0, "cell_moment_muB": 0, "about": "It was relaxed from the lowest form that an earlier search, in our DFT code, had found from starts near the plain cut. One whose atoms have hopped to other sites could be lower.", "largest_move_as_the_opening_relaxed_A": 0.34}, "free_atom_moment_muB": {"r²SCAN+rVV10": 2.0, "HSE06+D3(BJ)": 2.0, "rev-vdW-DF2": 2.0, "RPBE+D3(0)": 2.0}, "outcome": "From above the atom relaxes as far as it does from below, so no barrier was found on the way in. What holds it back is the depth of its minimum. Another drop stopped further out, at a height of 1.2 Å and 1.7 eV higher in r²SCAN+rVV10, and the hop in from there wasn't climbed. In r²SCAN+rVV10 the opening holds the atom 5.5 eV more tightly than the perfect sheet's face does, so getting away costs more than passing.", "energies": {"barrier_from_above_eV": {"r²SCAN+rVV10": 0.0}, "binding_energy_eV": {"r²SCAN+rVV10": 6.1, "HSE06+D3(BJ)": 6.33, "rev-vdW-DF2": 5.7, "RPBE+D3(0)": 5.06}, "deepest_minimum_over_an_adatom_on_the_perfect_sheet_eV": {"r²SCAN+rVV10": -5.54, "HSE06+D3(BJ)": -5.8, "rev-vdW-DF2": -4.86, "RPBE+D3(0)": -4.45}}, "agreement": {"binding_energy": "The 4 functionals span 1.27 eV (21% of r²SCAN+rVV10's value), and agree on the sign."}, "landing_from_above": {"height_A": 0.0, "nearest_neighbours_A": {"C": [1.85, 1.85, 1.85, 1.85]}, "moment_in_the_guest's_paw_sphere_muB": 0.0, "guest_bader_charge_e": 0.52, "largest_move_of_a_sheet_atom_A": 0.46, "sheet_bonds_opened": ["C–C from 1.80 to 2.62 Å", "C–C from 1.80 to 2.62 Å"], "cell_moment_muB": 0}, "structures": {"about": "Cartesian positions in Å, from r²SCAN+rVV10, of the guest and then of 24 of the sheet's atoms about its way.", "cell": [[14.737, 0.0, 0.0], [-7.368, 12.762, 0.0], [0.0, 0.0, 14.0]], "empty": ["C -1.94 2.46 0.00", "C -0.87 1.54 0.00", "C -1.89 3.87 0.00", "C 1.89 -3.87 0.00", "C 0.87 -1.54 0.00", "C 1.94 -2.46 0.00", "C 1.77 0.02 0.00", "C 3.10 -0.45 0.00", "C 0.43 2.20 0.00", "C 1.69 1.47 0.00", "C -0.64 4.52 0.00", "C 0.53 3.72 0.00", "C 3.20 -1.85 0.00", "C 4.29 0.30 0.00", "C 2.95 2.32 0.00", "C 4.24 1.71 0.00", "C -4.29 -0.30 0.00", "C -2.95 -2.32 0.00", "C -3.10 0.45 0.00", "C -1.77 -0.02 0.00", "C -3.20 1.85 0.00", "C -0.53 -3.72 0.00", "C -1.69 -1.47 0.00", "C -0.43 -2.20 0.00"], "landing_from_above": ["S 0.00 0.00 0.01", "C -1.76 2.43 0.00", "C -0.48 1.79 0.01", "C -1.80 3.88 0.00", "C 1.80 -3.88 0.00", "C 0.48 -1.79 0.00", "C 1.76 -2.43 0.00", "C 1.79 0.48 0.01", "C 2.99 -0.31 0.00", "C 0.66 2.56 0.01", "C 1.89 1.85 0.01", "C -0.60 4.63 0.01", "C 0.64 3.96 0.01", "C 3.00 -1.73 0.00", "C 4.26 0.38 0.00", "C 3.11 2.53 0.01", "C 4.31 1.79 0.00", "C -4.26 -0.38 0.00", "C -3.11 -2.53 -0.01", "C -2.99 0.31 0.00", "C -1.79 -0.48 0.00", "C -3.00 1.73 0.00", "C -0.64 -3.96 -0.01", "C -1.89 -1.85 -0.01", "C -0.66 -2.56 -0.01"]}, "run_times": ["r²SCAN+rVV10 relaxations of the perfect sheet's unit in VASP, at eight lattice constants (2 atoms): 292 s on 8 vCPUs (AMD EPYC).", "r²SCAN+rVV10 relaxation in VASP, with any trials of other spin states, 6 runs (70 to 71 atoms): 962 to 11,583 s each on 16 vCPUs (AMD EPYC, Intel Xeon).", "a search for resting places and paths, by the learned potential PET-MAD-S 1.6 (71 atoms): 857 s on 8 vCPUs (AMD EPYC).", "single points in VASP, with any trials of other spin states, by r²SCAN+rVV10, rev-vdW-DF2, RPBE+D3(0), 2 runs (70 to 71 atoms): 2,053 to 2,445 s each on 16 vCPUs (AMD EPYC).", "single points in VASP, with any trials of other spin states, by r²SCAN+rVV10, HSE06+D3(BJ), 2 runs (70 to 71 atoms): 1,492 to 1,668 s each on 32 vCPUs (AMD EPYC).", "single points in VASP, with any trials of other spin states, by r²SCAN+rVV10, rev-vdW-DF2, RPBE+D3(0) (1 atoms): 603 s on 8 vCPUs (AMD EPYC).", "single points in VASP, with any trials of other spin states, by r²SCAN+rVV10, HSE06+D3(BJ) (1 atoms): 312 s on 8 vCPUs (AMD EPYC).", "single points in VASP, with any trials of other spin states, by r²SCAN+rVV10 (1 atoms): 139 s on 8 vCPUs (AMD EPYC)."]}